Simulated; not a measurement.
{"layers_of": "N(CH3)2", "formula": "C2H6N", "series": "Only the coverage changes.", "face": "Mo₃Si(110)", "about": "Part of a network of reactions for the thermal atomic layer deposition of Mo3Si on itself. The slab was cut from the crystal at rev-vdW-DF2's lattice (a = 4.891 Å), and is 6.7 Å thick, with its lowest 44% of atoms held and Si outermost. In rev-vdW-DF2 it had the lowest surface energy of 15 endings of 5 low-index faces that aren't polar, each in its smallest cell, at chemical potentials midway between those of the film's equilibria with its two neighbouring solids. In rev-vdW-DF2's tests of this slab with Cl, CO and an adatom, a finer k-mesh than the energies' moved an energy of adsorption by up to 0.008 eV (0.5%), a wider cell (where the site was the same) by 0.005 eV (0.3%), and more held layers by 0.05 eV (3.1%), where the percentages are of those energies' mean size.", "method": "Plane-wave PAW DFT in our DFT code. rev-vdW-DF2 made the structures and vibrations, from starts that learned potentials proposed, and r²SCAN+rVV10, optB88-vdW and RPBE are single points on those structures. optB88-vdW is close kin to rev-vdW-DF2, so their agreement shows little. RPBE has no dispersion, so it binds large fragments too weakly, to the slab and to each other. A star marks what is adsorbed. Energies are electronic, with no zero-point energy unless they say so. PET-MAD ran with D3 dispersion. The slab is Mo48Si24, with its lowest 32 atoms held, in a cell of 1.35 nm² by 25 Å, with a dipole correction. Its k-mesh is 2×2 shifted for structures and 3×3 shifted for energies, which are extrapolated from a Gaussian smearing of 0.2 eV. Each energy had a search for lower electronic states. rev-vdW-DF2's also tested for a magnet, and the other methods have spin only where it found one. Each layer is the lowest that was found with every copy whole and touching the slab, and with no atom of the slab over about 1.8 Å from its site. It has to repeat with the cell, so an order that doesn't fit is missed. Copies may not come within bonding distance, of about 1.25 single bonds, except by metal, Si or B atoms, or as bare P. Nothing here tests a layer against breaking up, or against a compound of the film.", "known_errors": ["Against 9 binding energies of H, O and small molecules on Ru, Rh and Ir, derived from measurements, the mean absolute error was 0.33 eV (29% of the mean size) in rev-vdW-DF2, 0.49 (43%) in r²SCAN+rVV10, 0.33 (29%) in optB88-vdW and 0.29 (25%) in RPBE. In rev-vdW-DF2, all of them were too strong. RPBE's error is mostly that of NH₃ and two alkanes, which it binds too weakly or not at all. In rev-vdW-DF2, 7 differences between them of over 0.2 eV (0.61 on average) were 25% off, and 100% had the right sign. So rev-vdW-DF2 missed our pass mark (0.2 eV and 25%, with differences under 50% off and 85% right in sign). Trends between faces are barely tested. No measured case had a halogen, a precursor or a large ligand, or was on Mo or a compound.", "Against the 7 densest layers seen in vacuum on Ru and Rh, the mean absolute error was 0.10 of a layer (17% of the mean size) in rev-vdW-DF2, 0.14 (23%) in r²SCAN+rVV10, 0.10 (17%) in optB88-vdW and 0.08 (14%) in RPBE. Ours end where one more molecule binds by under 30 kT, partly at assumed temperatures, and Cl's and Br's were 56% and 31% too dense in rev-vdW-DF2, though slow sticking may limit the measured ones. Against 2 measured falls of binding with coverage on Ru, the mean absolute error was 0.18 eV (41% of the mean size) in rev-vdW-DF2, 0.15 (34%) in r²SCAN+rVV10, 0.18 (40%) in optB88-vdW and 0.07 (16%) in RPBE. So rev-vdW-DF2 met our pass mark (20% in the layers, and 0.2 eV and 50% in the falls). No measured case was of a large ligand, or on Mo or a compound.", "For 42 random fragments and faces, a search twice as long from another seed differed by 0.010 eV a copy on average over 216 counts (4% of their mean change with coverage), and 0.24 at worst, where no atom of the slab had moved by over 0.8 Å. Where one had, it was 0.037 eV a copy on average over 69 counts (11% of their mean change with coverage), and 0.23 at worst.", "In 54 random cases with no spin in the narrower cells, VASP's r²SCAN+rVV10 gave the changes in a copy's mean energy with coverage within 0.011 eV of this program's on average (2.4% of their mean size), and 0.05 eV at worst."], "search": "At each count the learned potential PET-MAD began 64 to 96 relaxations, of ordered and random arrangements and of changes to the lowest. Another learned potential also ranked the lowest, with short anneals. DFT relaxed up to 4 of each count, and a lower one may exist.", "reaction": "2 CH4(g) + NH3(g) → N(CH3)2* + 2.5 H2(g)", "how_to_read": "A further copy's energy is the mean for those added since the row before. Structures have z from the clean slab's highest atom, and leave out H. Distances between copies leave out H.", "clean_face_in_rev-vdW-DF2": {"sides_Å": [[11.98, 0.0], [-3.99, 11.3]], "repeats_of_its_smallest_cell": 4, "work_function_eV": 4.7, "highest_atoms_Å": "Mo 9.42 0.62 -2.37; Mo 5.43 3.44 -2.37; Mo -2.56 9.09 -2.37; Mo 1.44 6.27 -2.37; Mo 6.55 0.79 -2.37; Mo 2.56 3.61 -2.37; Mo 6.55 9.26 -2.37; Mo -1.44 6.44 -2.37; Mo 3.99 7.77 -1.53; Mo 0.00 10.59 -1.53; Mo 7.99 4.94 -1.53; Mo 0.00 2.12 -1.53; Mo 2.00 9.18 -1.52; Mo 2.00 0.71 -1.53; Mo 5.99 6.35 -1.53; Mo 9.98 3.53 -1.53; Mo 4.45 10.52 -0.58; Mo 4.45 2.05 -0.58; Mo 8.44 7.70 -0.58; Mo 0.45 4.88 -0.58; Mo 7.53 2.18 -0.58; Mo 3.54 5.01 -0.58; Mo 7.53 10.66 -0.58; Mo -0.45 7.83 -0.58; Si 6.04 0.06 0.00; Si 2.04 2.89 0.00; Si 6.04 8.54 0.00; Si -1.95 5.71 0.00; Si 1.95 7.00 0.00; Si -2.04 9.82 0.00; Si 5.94 4.17 0.00; Si 9.94 1.35 0.00"}, "layers": [{"copies": 1, "per_nm²": 0.7, "each_further_copy_eV": {"rev-vdW-DF2": 0.97, "r²SCAN+rVV10": 1.2, "optB88-vdW": 0.92, "RPBE": 2.15, "range": "1.23 eV, 94% of their mean size (0.28 eV without RPBE)", "signs": "agree"}, "in_rev-vdW-DF2": {"copies_by_their_bonds": {"N to 1 Mo and 1 Si": 1}, "bonds_to_the_slab_Å": {"N–Mo": "2.39", "N–Si": "1.85"}, "mean_bader_charge_e": -0.68, "work_function_eV": 4.25, "largest_move_of_a_slab_atom_Å": 0.12, "structure_Å": "C 1.16 8.73 2.24; N 0.87 7.52 1.46; C 0.48 6.46 2.40"}}, {"copies": 2, "per_nm²": 1.5, "each_further_copy_eV": {"rev-vdW-DF2": 0.96, "r²SCAN+rVV10": 1.19, "optB88-vdW": 0.9, "RPBE": 2.17, "range": "1.27 eV, 97% of their mean size (0.29 eV without RPBE)", "signs": "agree"}, "mean_of_all_copies_eV": {"rev-vdW-DF2": 0.97, "r²SCAN+rVV10": 1.19, "optB88-vdW": 0.91, "RPBE": 2.16}, "in_rev-vdW-DF2": {"copies_by_their_bonds": {"N to 1 Mo and 1 Si": 2}, "bonds_to_the_slab_Å": {"N–Mo": "2.38 to 2.39", "N–Si": "1.86"}, "to_the_nearest_other_copy_Å": "4.63", "mean_bader_charge_e": -0.7, "work_function_eV": 3.91, "largest_move_of_a_slab_atom_Å": 0.12, "structure_Å": "C 1.14 8.73 2.25; N 0.86 7.52 1.47; C 0.48 6.45 2.41; C -2.84 11.57 2.24; N -3.12 10.35 1.46; C -3.52 9.30 2.42"}}, {"copies": 3, "per_nm²": 2.2, "each_further_copy_eV": {"rev-vdW-DF2": 0.99, "r²SCAN+rVV10": 1.23, "optB88-vdW": 0.92, "RPBE": 2.21, "range": "1.29 eV, 96% of their mean size (0.31 eV without RPBE)", "signs": "agree"}, "mean_of_all_copies_eV": {"rev-vdW-DF2": 0.98, "r²SCAN+rVV10": 1.2, "optB88-vdW": 0.91, "RPBE": 2.18}, "in_rev-vdW-DF2": {"copies_by_their_bonds": {"N to 1 Mo and 1 Si": 3}, "bonds_to_the_slab_Å": {"N–Mo": "2.39 to 2.40", "N–Si": "1.86"}, "to_the_nearest_other_copy_Å": "4.63 to 4.65", "mean_bader_charge_e": -0.71, "work_function_eV": 3.63, "largest_move_of_a_slab_atom_Å": 0.11, "structure_Å": "C 5.16 5.91 2.25; N 4.86 4.70 1.47; C 4.47 3.64 2.42; C 1.14 8.74 2.26; N 0.86 7.52 1.48; C 0.48 6.46 2.43; C -2.82 11.57 2.24; N -3.12 10.35 1.47; C -3.52 9.30 2.42"}}, {"copies": 4, "per_nm²": 3.0, "each_further_copy_eV": {"rev-vdW-DF2": 0.96, "r²SCAN+rVV10": 1.2, "optB88-vdW": 0.88, "RPBE": 2.21, "range": "1.33 eV, 101% of their mean size (0.32 eV without RPBE)", "signs": "agree"}, "mean_of_all_copies_eV": {"rev-vdW-DF2": 0.97, "r²SCAN+rVV10": 1.2, "optB88-vdW": 0.91, "RPBE": 2.19}, "in_rev-vdW-DF2": {"copies_by_their_bonds": {"N to 1 Mo and 1 Si": 4}, "bonds_to_the_slab_Å": {"N–Mo": "2.40", "N–Si": "1.87"}, "to_the_nearest_other_copy_Å": "4.64", "mean_bader_charge_e": -0.72, "work_function_eV": 3.42, "largest_move_of_a_slab_atom_Å": 0.11, "structure_Å": "C 5.15 5.92 2.25; N 4.86 4.70 1.48; C 4.47 3.65 2.43; C 9.14 3.10 2.25; N 8.85 1.88 1.48; C 8.46 0.83 2.43; C 1.16 8.75 2.25; N 0.86 7.53 1.48; C 0.48 6.48 2.43; C -3.52 9.30 2.43; N -3.13 10.35 1.48; C -2.84 11.57 2.25"}}, {"copies": 5, "per_nm²": 3.7, "each_further_copy_eV": {"rev-vdW-DF2": 1.64, "r²SCAN+rVV10": 1.83, "optB88-vdW": 1.49, "RPBE": 2.99, "range": "1.50 eV, 75% of their mean size (0.34 eV without RPBE)", "signs": "agree"}, "mean_of_all_copies_eV": {"rev-vdW-DF2": 1.11, "r²SCAN+rVV10": 1.33, "optB88-vdW": 1.02, "RPBE": 2.35}, "in_rev-vdW-DF2": {"copies_by_their_bonds": {"N to 1 Mo and 1 Si": 3, "N to 1 Si": 2}, "bonds_to_the_slab_Å": {"N–Mo": "2.39 to 2.41", "N–Si": "1.78 to 1.87"}, "to_the_nearest_other_copy_Å": "3.27 to 3.75", "mean_bader_charge_e": -0.72, "work_function_eV": 3.42, "largest_move_of_a_slab_atom_Å": 0.19, "structure_Å": "C 5.56 3.42 2.79; N 6.49 4.00 1.83; C 7.69 4.51 2.46; C -0.27 9.71 2.29; N -1.24 8.96 1.48; C -2.07 8.18 2.41; C 0.12 3.02 2.24; N 1.16 3.73 1.47; C 1.98 4.48 2.44; C 3.00 9.62 2.22; N 3.19 10.85 1.43; C 3.63 11.90 2.37; C 6.59 9.01 2.90; N 6.01 8.11 1.92; C 5.27 7.02 2.52"}}, {"copies": 6, "per_nm²": 4.4, "each_further_copy_eV": {"rev-vdW-DF2": 1.7, "r²SCAN+rVV10": 1.88, "optB88-vdW": 1.56, "RPBE": 3.19, "range": "1.63 eV, 78% of their mean size (0.32 eV without RPBE)", "signs": "agree"}, "mean_of_all_copies_eV": {"rev-vdW-DF2": 1.21, "r²SCAN+rVV10": 1.42, "optB88-vdW": 1.11, "RPBE": 2.49}, "in_rev-vdW-DF2": {"copies_by_their_bonds": {"N to 1 Si": 4, "N to 1 Mo and 1 Si": 2}, "bonds_to_the_slab_Å": {"N–Mo": "2.38 to 2.39", "N–Si": "1.78 to 1.87"}, "to_the_nearest_other_copy_Å": "3.23 to 3.34", "mean_bader_charge_e": -0.72, "work_function_eV": 3.4, "largest_move_of_a_slab_atom_Å": 0.22, "structure_Å": "C 1.18 8.88 2.11; N 0.84 7.63 1.42; C 0.27 6.71 2.41; C 9.03 3.05 2.21; N 8.81 1.84 1.42; C 8.35 0.80 2.36; C 5.59 3.76 2.97; N 6.12 4.63 1.94; C 6.93 5.71 2.47; C -2.30 9.34 2.98; N -1.91 10.28 1.95; C -1.30 11.47 2.50; C 6.35 9.35 2.78; N 5.48 8.70 1.82; C 4.40 7.99 2.48; C 2.28 4.09 2.53; N 1.33 3.51 1.57; C 0.28 2.84 2.33"}}, {"copies": 7, "per_nm²": 5.2, "each_further_copy_eV": {"rev-vdW-DF2": 2.46, "r²SCAN+rVV10": 2.55, "optB88-vdW": 2.32, "RPBE": 4.27, "range": "1.95 eV, 67% of their mean size (0.23 eV without RPBE)", "signs": "agree"}, "mean_of_all_copies_eV": {"rev-vdW-DF2": 1.38, "r²SCAN+rVV10": 1.58, "optB88-vdW": 1.28, "RPBE": 2.74}, "in_rev-vdW-DF2": {"copies_by_their_bonds": {"N to 1 Si": 5, "N to 1 Mo and 1 Si": 2}, "bonds_to_the_slab_Å": {"N–Mo": "2.32 to 2.55", "N–Si": "1.77 to 1.90"}, "to_the_nearest_other_copy_Å": "3.03 to 3.29", "mean_bader_charge_e": -0.73, "work_function_eV": 3.42, "largest_move_of_a_slab_atom_Å": 0.21, "structure_Å": "C 6.51 9.98 2.32; N 5.46 9.39 1.49; C 4.46 8.82 2.37; C 2.18 3.21 2.94; N 1.54 2.53 1.85; C 0.54 1.60 2.30; C 5.47 3.40 2.90; N 5.73 4.48 1.96; C 6.02 5.71 2.67; C 8.97 3.12 2.14; N 8.70 1.88 1.42; C 8.12 0.94 2.38; C 1.04 8.31 2.47; N 1.85 7.27 1.90; C 2.56 6.51 2.89; C -0.66 11.24 2.30; N -1.63 10.26 1.83; C -2.21 9.50 2.91; C 11.45 5.21 2.54; N 10.33 5.86 1.92; C 9.31 6.21 2.88"}}, {"copies": 8, "per_nm²": 5.9, "each_further_copy_eV": {"rev-vdW-DF2": 3.04, "r²SCAN+rVV10": 2.97, "optB88-vdW": 2.85, "RPBE": 4.79, "range": "1.94 eV, 57% of their mean size (0.19 eV without RPBE)", "signs": "agree"}, "mean_of_all_copies_eV": {"rev-vdW-DF2": 1.59, "r²SCAN+rVV10": 1.75, "optB88-vdW": 1.48, "RPBE": 3.0}, "in_rev-vdW-DF2": {"copies_by_their_bonds": {"N to 1 Si": 8}, "bonds_to_the_slab_Å": {"N–Si": "1.76"}, "to_the_nearest_other_copy_Å": "3.17", "mean_bader_charge_e": -0.73, "work_function_eV": 3.57, "largest_move_of_a_slab_atom_Å": 0.14, "structure_Å": "C -3.35 5.79 2.62; N -2.11 5.69 1.90; C -0.99 5.69 2.80; C 4.64 0.14 2.62; N 5.88 0.04 1.90; C 7.00 0.05 2.79; C 3.00 2.87 2.79; N 1.88 2.87 1.89; C 0.65 2.96 2.62; C 5.41 5.46 2.62; N 5.91 4.33 1.90; C 6.28 3.27 2.79; C 10.28 0.45 2.79; N 9.90 1.50 1.89; C 9.40 2.64 2.62; C 2.29 6.09 2.79; N 1.92 7.15 1.89; C 1.41 8.28 2.62; C 7.00 8.52 2.79; N 5.88 8.52 1.90; C 4.64 8.61 2.62; C -2.58 11.11 2.62; N -2.08 9.97 1.90; C -1.71 8.92 2.79"}}, {"copies": 9, "per_nm²": 6.7, "each_further_copy_eV": {"rev-vdW-DF2": 4.82, "r²SCAN+rVV10": 5.14, "optB88-vdW": 5.12, "RPBE": 7.46, "range": "2.64 eV, 47% of their mean size (0.32 eV without RPBE)", "signs": "agree"}, "mean_of_all_copies_eV": {"rev-vdW-DF2": 1.95, "r²SCAN+rVV10": 2.13, "optB88-vdW": 1.89, "RPBE": 3.49}, "in_rev-vdW-DF2": {"copies_by_their_bonds": {"C to 1 Mo; H to 1 Mo; N to 1 Si": 4, "N to 1 Si": 3, "C to 1 Mo; H to 1 Mo (×2); N to 1 Mo": 1, "H to 1 Mo; N to 1 Si": 1}, "bonds_to_the_slab_Å": {"C–Mo": "2.42 to 2.59", "H–Mo": "2.00 to 2.15", "N–Mo": "2.11", "N–Si": "1.77 to 1.81"}, "to_the_nearest_other_copy_Å": "2.84 to 3.03", "mean_bader_charge_e": -0.73, "work_function_eV": 3.12, "largest_move_of_a_slab_atom_Å": 0.41, "structure_Å": "C 9.89 5.51 3.10; N 9.54 5.95 1.78; C 8.49 6.92 1.76; C 11.59 0.26 1.72; N 10.50 1.18 1.80; C 10.17 1.63 3.14; C 6.38 4.35 3.14; N 6.82 4.17 1.77; C 7.88 3.21 1.73; C 4.77 0.06 2.86; N 5.93 0.10 2.02; C 7.11 0.22 2.84; C -2.35 9.61 3.00; N -1.61 9.69 1.75; C -0.46 8.84 1.74; C 3.30 4.69 2.71; N 3.87 4.16 1.49; C 4.33 2.83 1.63; C 1.79 1.90 2.83; N 1.36 2.68 1.69; C 0.36 3.67 1.95; C 1.10 6.74 3.06; N 1.94 7.30 2.03; C 2.68 8.42 2.56; C 5.58 7.15 2.55; N 5.78 8.42 1.93; C 5.78 9.47 2.93"}}, {"copies": 10, "per_nm²": 7.4, "each_further_copy_eV": {"rev-vdW-DF2": 5.59, "r²SCAN+rVV10": 5.95, "optB88-vdW": 5.59, "RPBE": 8.1, "range": "2.51 eV, 40% of their mean size (0.36 eV without RPBE)", "signs": "agree"}, "mean_of_all_copies_eV": {"rev-vdW-DF2": 2.31, "r²SCAN+rVV10": 2.51, "optB88-vdW": 2.26, "RPBE": 3.95}, "in_rev-vdW-DF2": {"copies_by_their_bonds": {"N to 1 Si": 4, "C to 1 Mo; H to 1 Mo; N to 1 Si": 4, "C to 1 Mo; H to 1 Mo; N to 1 Mo and 1 Si": 2}, "bonds_to_the_slab_Å": {"C–Mo": "2.46 to 2.69", "H–Mo": "1.91 to 2.06", "N–Mo": "2.32", "N–Si": "1.79 to 1.87"}, "to_the_nearest_other_copy_Å": "2.72 to 2.91", "mean_bader_charge_e": -0.76, "work_function_eV": 3.27, "largest_move_of_a_slab_atom_Å": 0.53, "structure_Å": "C 2.86 7.31 3.11; N 1.85 7.03 2.11; C 0.62 6.90 2.84; C 10.85 1.67 3.11; N 9.85 1.38 2.11; C 8.61 1.26 2.84; C -1.75 9.62 2.98; N -2.25 10.17 1.72; C -3.55 10.77 1.80; C 6.24 3.98 2.97; N 5.74 4.53 1.72; C 4.44 5.13 1.80; C 9.68 6.25 3.45; N 9.64 6.67 2.06; C 8.50 7.47 1.79; C 5.68 0.61 3.45; N 5.65 1.03 2.06; C 4.52 1.83 1.79; C 2.07 1.61 3.06; N 1.87 2.71 2.13; C 1.77 3.90 2.95; C 6.06 7.26 3.07; N 5.86 8.36 2.13; C 5.76 9.55 2.95; C 8.80 4.03 1.60; N 9.98 4.31 0.77; C 11.22 4.06 1.51; C 0.81 9.68 1.60; N 1.99 9.96 0.77; C 3.22 9.70 1.51"}}], "denser_layers": "The search stopped once further copies bound over 3.5 eV more weakly than a lone one on PET-MAD. Beyond 8 in the cell further copies bind over 3.5 eV more weakly than a lone one in rev-vdW-DF2, so those rows are forced packings. A real layer may saturate well before that.", "whether_the_methods_agree_on_further_copies": {"margin_eV": 0.05, "on_each_member's_sign": {"agree": 10, "disagree": 0}, "on_each_pair's_order": {"agree": 39, "disagree": 0, "too_close_to_tell": 6}}, "run_times": ["a search for a fragment's layers with the learned potential PET-MAD (162 atoms): 3,865 s on 16 vCPUs (AMD EPYC).", "anneals by molecular dynamics, and relaxations with a learned potential, and not DFT, 10 runs (81 to 162 atoms): 82 to 123 s each on one shared H100.", "relaxations with a learned potential, and not DFT, 10 runs (81 to 162 atoms): 1 to 3 s each on one shared H100.", "rev-vdW-DF2 relaxation of a slab in our DFT code, 40 runs (72 to 162 atoms): 31 to 497 s each on 16 vCPUs (AMD EPYC, Intel Xeon).", "rev-vdW-DF2 single point on a slab in our DFT code, with a search for lower electronic states, 12 runs (72 to 162 atoms): 15 to 519 s each on 16 vCPUs (AMD EPYC).", "r²SCAN+rVV10 single point on a slab in our DFT code, with a search for lower electronic states, 11 runs (72 to 162 atoms): 108 to 309 s each on 16 vCPUs (AMD EPYC).", "optB88-vdW single point on a slab in our DFT code, with a search for lower electronic states, 11 runs (72 to 162 atoms): 43 to 147 s each on 16 vCPUs (AMD EPYC).", "RPBE single point on a slab in our DFT code, with a search for lower electronic states, 11 runs (72 to 162 atoms): 35 to 76 s each on 16 vCPUs (AMD EPYC)."]}